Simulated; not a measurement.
{"formula": "TlAs2O6", "space_group": "P-31m", "property": "elastic stiffness", "method": {"name": "r²SCAN, from the stresses under strains of about 1% with the atoms relaxed, at 0 K", "program": "dft", "known_error": "In our tests of r²SCAN on semiconductors and insulators without moments, the bulk modulus was typically 6% from the measured one (167 crystals), and the shear modulus 4%, mostly too high (57)."}, "notes": ["The constants are the independent ones, in Voigt's notation, with x along a and y in the plane of a and b.", "The first three moduli are a polycrystal's, as Hill's means of Reuss's and Voigt's bounds, and they give the sound speeds and the Debye temperature. The hydrostatic bulk modulus is a single crystal's, in the limit of zero pressure. The minimum conductivity is Cahill's estimate of what vibrations alone would carry in the same solid fully disordered, at high temperature, and isn't the crystal's.", "An elastically stable crystal can still have unstable vibrations.", "The values leave out spin–orbit coupling.", "The remaining notes are on the crystal's structure and ground state.", "The gap in r²SCAN is typically 20 to 30% too narrow, by our tests."], "caution": "Some of these results are doubtful; see the notes after them.", "values": {"bulk_modulus_GPa": 99.3, "shear_modulus_GPa": 43.6, "young_modulus_GPa": 114, "poisson_ratio": 0.31, "elastically_stable": true, "elastic_constants_GPa": {"C11": 265, "C12": 112, "C13": 40.0, "C33": 106, "C44": 20.4, "C15": 5.9}, "density_g_per_cm3": 6.53, "hydrostatic_bulk_modulus_GPa": 85.5, "bulk_modulus_bounds_GPa": [85.5, 113], "shear_modulus_bounds_GPa": [34.3, 53.0], "universal_anisotropy_index": 3.1, "bulk_over_shear_modulus": 2.28, "young_moduli_along_x_y_z_GPa": [209, 209, 97.2], "linear_compressibilities_along_x_y_z_per_TPa": [1.8, 1.8, 8.1], "longitudinal_sound_speed_km_per_s": 4.91, "transverse_sound_speed_km_per_s": 2.58, "mean_sound_speed_km_per_s": 2.89, "debye_temperature_K": 369, "minimum_lattice_thermal_conductivity_W_per_m_K": 1.0}, "structure": {"cell": {"a": 4.868, "c": 11.154}, "sites": [["Tl", "1a", 0, 0, 0], ["Tl", "1b", 0, 0, 0.5], ["As", "4h", "1/3", "2/3", 0.2201], ["O", "6k", 0.3749, 0, 0.1227], ["O", "6k", 0.3809, 0, 0.6935]], "relaxed_in": "r²SCAN", "starting_structure": "a calculated one from the Open Quantum Materials Database"}, "ground_state": {"method": "r²SCAN", "program": "dft", "energy_above_hull_meV_per_atom": 0, "magnetic_order": "none"}, "notes_on_the_results": {"notes": ["The crystal is so anisotropic that its polycrystal's shear modulus, and what follows from that, is only a rough guide."]}, "run_times": {"this_property": ["r²SCAN relaxation in a fixed cell for the elastic constants, 5 runs (18 atoms, 108 k-points): from 7 s (1 step) to 28 s (6 steps) on 16 vCPUs (AMD EPYC), summing to 78 s."]}}